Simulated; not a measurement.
{"formula": "RbTiF5", "space_group": "Imma", "property": "effective masses", "method": {"name": "r²SCAN without spin–orbit coupling or phonons, as the bare bands' conductivity masses, averaged over each edge's carriers at 300 K", "program": "The DFT code and BoltzTraP2 26.3.1"}, "notes": ["A carrier's mass is the harmonic mean over directions.", "The distance to the next band is the least at one k-point, among the states within 0.1 eV of the edge.", "Values are capped at 50 mₑ. A heavier mass is only rough, and the interpolation's noise can make it far too light.", "Coordinates of k are in the reciprocal axes of the conventional cell.", "The remaining notes are on the crystal's structure and ground state.", "The gap of a halide in r²SCAN is typically 25 to 35% too narrow, by our tests."], "caution": "Some of these results are doubtful; see the notes after them.", "values": {"electron_mass_mₑ": 6.0, "electron_masses_by_direction_mₑ": {"along a": 2.0, "along b": "over 50", "along c": "over 50"}, "electron_density_of_states_mass_mₑ": 16, "effective_density_of_conduction_states_at_300_K_per_cm3": 1.5e+21, "conduction_bottom_at": "Γ", "distance_to_the_next_conduction_band_eV": 0.02, "hole_mass_mₑ": 5.0, "hole_masses_by_direction_mₑ": {"along b": 3.3, "along c": 3.4, "along a": "over 50"}, "hole_density_of_states_mass_mₑ": 8.9, "effective_density_of_valence_states_at_300_K_per_cm3": 6.6e+20, "valence_top_at": "zone-boundary point k = (0, 1, 0)", "distance_to_the_next_valence_band_eV": 0.19}, "structure": {"cell": {"a": 7.729, "b": 7.989, "c": 7.901}, "sites": [["Rb", "4e", 0, 0.25, 0.7275], ["Ti", "4c", 0.25, 0.25, 0.25], ["F", "4e", 0, 0.25, 0.2932], ["F", "8g", 0.25, 0.0199, 0.25], ["F", "8i", 0.2144, 0.25, 0.0204]], "relaxed_in": "r²SCAN", "starting_structure": "a calculated one from the Alexandria database"}, "ground_state": {"method": "r²SCAN", "program": "dft", "energy_above_hull_meV_per_atom": 29, "magnetic_order": "none"}, "notes_on_the_results": {"notes": ["The conduction band comes within 0.02 eV of its bottom at the zone-boundary point k = (0, 1, 0) too.", "Electrons, whose edge lies at Γ: 2.05 mₑ along a, 81 along b and over 470 along c, with a harmonic mean of 5.98. Their band comes within 0.02 eV of that edge at the zone-boundary point k = (0, 1, 0), where the gap counts as direct. Their density-of-states mass, with all bands and valleys, is 15.6 mₑ. At the edge's own wavevector, the next band lies 0.04 eV higher. Among the states within 0.1 eV of the edge, that vertical distance falls to about 0.02 eV.", "Holes, whose edge lies at the zone-boundary point k = (0, 1, 0): 3.28 mₑ along b, 3.37 along c and 410 along a, with a harmonic mean of 4.97. Their density-of-states mass, with all bands and valleys, is 8.89 mₑ. At the edge's own wavevector, the next band lies 0.45 eV lower. Among the states within 0.1 eV of the edge, that vertical distance falls to about 0.19 eV.", "The remaining notes are on the crystal's structure and ground state.", "The crystal lies 29 meV per atom above another structure of this formula, one built by analogy with a form of RbCrF₅, in space group Pmc2_1."], "on_the_method": {"known_error": "We have no test on bands as narrow as its electrons' and holes', whose masses depend strongly on the functional, and whose real carriers often hop as small polarons."}}, "run_times": {"this_property": ["r²SCAN single point with band energies (14 atoms, 32 k-points, bands at 46 k-points): 20 s on 4 vCPUs (Intel Xeon).", "r²SCAN single point with band energies, 4 runs (14 atoms, 32 k-points): from 21 s (bands at 265 k-points) to 35 s (bands at 320 k-points) on 16 vCPUs (Intel Xeon), summing to 1.9 min.", "BoltzTraP2, band interpolation and Boltzmann transport (14 atoms, 7 bands, 545 irreducible k-points): 6 s on 4 vCPUs (AMD EPYC).", "Together these used 32 vCPU-minutes."]}}